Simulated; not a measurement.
{"material": "amorphous SiO₂/largely crystalline HfO₂ with an oxide layer of 50% Dy and 50% Sm", "family": "dipole layers between amorphous silica and largely crystalline hafnia", "design": {"dopant": "Dy", "codopant": "Sm", "share": 50}, "added_cations_1e14_per_cm2": {"Dy": 3.63, "Sm": 3.63}, "method": "Learned potentials made this structure. NEP89 quenched the two films, and PET-MAD relaxed them, and then, with every mass set to 25 u, melted the middle of the stack at 5000 K, held it at 3200 K for 4.5 ps, cooled it to 1400 K in 9 ps and then to 100 K, and relaxed it. r²SCAN in our DFT code at 500 eV (PAW, Γ point, dipole correction) then relaxed it for up to 12 steps, towards 0.12 eV/Å. Atoms tagged 0 stayed where the potentials put them, and those tagged 2 moved as one body. The undoped stacks' and crystalline oxides' values were calculated beforehand in our DFT code, with the same PAW files. A threshold shift is the vacuum step of a blank, which is the same stack with a layer of HfO₂, less this stack's. The learned potential is poor for open 4f shells, so it melted Y in place of Dy, and only the DFT relaxation tells the two apart. There Dy is trivalent, with its 4f electrons held in the core, so their levels are left out of the gap. The learned potential is poor for open 4f shells, so it melted Y in place of Sm, and only the DFT relaxation tells the two apart. There Sm is trivalent, with its 4f electrons held in the core, so their levels are left out of the gap.", "check_against_measurements": "This method missed its check: for six elements, differences between mean shifts were 0.32 V off, where 0.25 was allowed and predicting no change gives 0.44. That supports a large change's direction, and not its size. The other quantities are unchecked. Measured with Dy alone, in other stacks: about −0.25 V from a 1 nm cap, of which an unknown share reached the interface (Van Elshocht et al., Journal of Vacuum Science and Technology B 27, 209, 2009). No measured shift was compared for Sm.", "limits": "There is no silicon channel, gate metal or fixed charge, and the layer was put at the interface by hand. The potentials have no explicit long-range electrostatics. PET-MAD's energies favour large dipoles more than r²SCAN's do, so it probably exaggerates differences between layers. The slab's free faces can set its gap. The melt's height is fixed by an assumed volume for each oxide, which the added thickness mostly repeats.", "note": "This is one small glass. Its step scatters from glass to glass by 0.6 to 1.2 V, depending on the layer, so only the mean of many is a prediction. A state's shares are as our DFT code divides it among the atoms, and another division would give other shares.", "caution": "Some of these results are doubtful; see the notes after them.", "zero_of_the_shifts": "The blank only adds HfO₂ to HfO₂, which should shift nothing, yet its vacuum step lies 0.26 ± 0.05 V from that of the stack with no layer, for an unknown cause. So the zero of these shifts is unsure by about that much, and those from the blank were mostly more negative than the measured ones.", "threshold_shift_of_all_cells_V": {"mean": -0.524, "standard_error": 0.077, "cells": 128, "mean_from_the_stack_with_no_layer": -0.259}, "r2SCAN": {"vacuum_step_hafnia_less_silica_eV": -1.113, "slab_gap_eV": 4.289, "highest_filled_state_shares": {"Si": 0.02, "O": 0.95, "Hf": 0.01, "Sm": 0.01, "Dy": 0.02}, "lowest_empty_state_shares": {"Si": 0.0, "O": 0.4, "Hf": 0.6, "Sm": 0.0, "Dy": 0.0}, "threshold_shift_V": 0.492, "largest_force_left_eV_per_angstrom": 0.02, "dopants": {"Dy": {"effective_coordination_number": 5.86, "oxygen_bond_angstrom": 2.256, "share_of_its_oxygens_on_Si": 0.52, "share_of_its_oxygens_on_Hf": 0.38}, "Sm": {"effective_coordination_number": 5.57, "oxygen_bond_angstrom": 2.317, "share_of_its_oxygens_on_Si": 0.47, "share_of_its_oxygens_on_Hf": 0.53}}, "Si_O_Si_bridges": 39, "oxygens_on_one_Si": 18, "O_O_bonds": 0}, "structure_from_the_learned_potentials": {"cell_angstrom": [10.5, 10.5, 30.0], "elements": "Si O O Si Si O O O O Si O O O Si O Si O Si O O O O Si O Si Si Si Si O O Si O O O Si Si Si Si O O O O Si O O O Si O O O O O O O O Si O O O O O O O O O Si O Si O Si O Si O O O Hf O O Hf O Hf Hf Hf O O Hf Hf O Hf O O O Hf O Hf O O O O O Hf Hf O O Hf O Hf O O O O O O Hf Hf O O Hf O O O O O Hf O Hf O O O Hf O Hf O O O Hf Hf O O Hf O O O O Sm O O O Sm O O O O O Sm Dy Dy O Sm Dy O O O Dy", "tags": "01111010111010101101110001110011001101001000010100111111110111100010000121221121212121122221121111212221221111211112212212112222221221121211212111111111111111111111", "positions_angstrom": [[6.169, 8.598, 8.81], [10.227, 0.417, 12.206], [9.814, 3.139, 10.032], [9.146, 10.229, 11.21], [0.771, 5.274, 15.898], [3.147, 6.063, 7.051], [3.646, 7.12, 11.305], [7.966, 6.501, 6.308], [5.59, 8.118, 10.201], [6.397, 10.279, 13.034], [5.335, 2.511, 16.329], [3.481, 0.656, 8.471], [8.387, 5.46, 13.063], [1.668, 5.991, 7.741], [5.292, 9.171, 12.557], [1.436, 3.488, 6.442], [9.402, 2.928, 12.908], [0.126, 1.862, 12.976], [7.749, 8.847, 9.002], [6.037, 6.71, 12.432], [5.132, 1.13, 10.473], [1.207, 7.001, 11.977], [9.06, 3.06, 6.788], [9.16, 4.525, 7.432], [2.323, 1.757, 8.659], [2.593, 3.248, 11.363], [7.648, 6.847, 12.734], [2.252, 6.404, 10.87], [2.502, 4.258, 5.429], [5.231, 5.897, 5.651], [8.733, 7.806, 9.801], [6.572, 3.275, 11.227], [0.892, 1.212, 9.18], [1.892, 6.64, 9.221], [5.073, 7.78, 11.683], [5.477, 4.102, 15.843], [6.396, 6.218, 6.795], [1.371, 7.413, 13.574], [6.425, 4.864, 7.732], [9.197, 1.808, 7.821], [9.758, 5.601, 16.459], [5.918, 7.503, 7.651], [6.14, 3.351, 7.155], [2.119, 2.193, 7.106], [5.834, 2.175, 8.225], [2.775, 2.788, 9.809], [3.899, 4.96, 6.078], [0.286, 8.503, 13.948], [10.445, 3.09, 5.847], [4.702, 3.563, 6.406], [2.889, 7.997, 13.817], [6.899, 10.263, 14.584], [2.28, 4.826, 11.219], [1.462, 2.454, 12.249], [4.899, 7.733, 15.616], [5.427, 2.249, 11.625], [4.032, 2.979, 12.048], [8.809, 0.723, 10.027], [7.493, 2.953, 6.273], [2.498, 2.161, 16.596], [8.171, 6.902, 11.066], [9.725, 8.84, 10.595], [6.793, 4.043, 14.974], [9.209, 6.753, 8.639], [0.376, 6.528, 6.821], [5.028, 0.92, 8.889], [7.843, 10.018, 12.195], [9.854, 1.72, 9.304], [5.696, 10.062, 8.389], [9.309, 6.097, 7.191], [1.32, 4.409, 7.802], [3.456, 8.537, 15.248], [7.344, 10.088, 22.753], [5.627, 8.732, 20.879], [2.09, 2.352, 24.519], [5.594, 3.724, 23.044], [5.52, 0.958, 20.572], [2.205, 6.19, 20.66], [3.846, 6.307, 24.146], [2.121, 8.729, 20.942], [2.094, 3.722, 23.046], [5.567, 9.994, 19.148], [9.093, 8.974, 23.046], [5.5, 6.189, 20.682], [5.597, 5.162, 24.57], [7.417, 2.05, 20.426], [0.47, 7.355, 20.454], [7.342, 7.562, 22.562], [0.346, 6.309, 24.146], [0.341, 7.561, 22.562], [9.094, 7.603, 24.519], [5.677, 5.11, 17.17], [3.763, 6.194, 16.706], [5.596, 10.412, 24.569], [2.004, 4.73, 19.219], [9.188, 0.847, 20.541], [0.1, 5.749, 19.405], [9.089, 3.392, 20.775], [2.091, 7.602, 24.521], [3.768, 0.748, 18.649], [2.093, 8.973, 23.048], [7.346, 6.308, 24.145], [3.839, 7.561, 22.563], [7.344, 0.649, 18.866], [0.344, 1.059, 24.144], [0.344, 10.086, 22.756], [0.305, 2.067, 20.368], [7.527, 5.792, 19.277], [2.104, 0.932, 20.649], [0.585, 3.785, 15.312], [0.34, 2.31, 22.56], [3.847, 6.056, 18.736], [7.066, 8.502, 18.66], [5.65, 4.707, 19.249], [7.202, 7.384, 20.392], [9.094, 10.412, 24.57], [3.837, 2.31, 22.56], [3.985, 1.047, 16.601], [0.346, 4.838, 22.756], [2.095, 10.411, 24.57], [2.02, 3.468, 20.895], [5.591, 2.354, 24.515], [5.624, 3.456, 20.93], [3.854, 7.358, 20.441], [2.097, 5.16, 24.571], [3.844, 1.06, 24.144], [9.091, 2.354, 24.515], [3.844, 4.837, 22.756], [5.592, 7.603, 24.518], [9.094, 3.724, 23.044], [4.104, 4.772, 15.32], [7.345, 1.06, 24.142], [3.843, 10.086, 22.756], [3.517, 10.134, 15.292], [0.1, 1.226, 14.487], [5.593, 8.974, 23.045], [3.83, 2.134, 20.436], [7.34, 2.313, 22.559], [0.535, 3.284, 18.705], [2.105, 9.961, 19.273], [9.095, 5.162, 24.57], [9.065, 8.284, 20.733], [7.345, 4.839, 22.754], [0.525, 0.661, 18.583], [7.279, 1.484, 16.84], [2.603, 7.848, 16.439], [3.827, 3.567, 19.038], [8.703, 10.051, 16.548], [6.841, 8.634, 16.121], [7.903, 7.89, 13.945], [3.834, 8.78, 18.995], [7.08, 3.215, 18.77], [5.687, 10.262, 17.085], [1.897, 5.313, 17.111], [9.066, 4.477, 18.42], [9.178, 9.823, 18.864], [0.461, 1.974, 16.609], [5.88, 1.289, 12.864], [8.452, 4.156, 11.257], [8.895, 4.172, 14.784], [0.589, 8.6, 18.91], [1.207, 6.146, 14.594], [8.901, 2.846, 16.707], [9.298, 9.833, 14.309]]}, "structure_after_r2SCAN": {"cell_angstrom": [10.5, 10.5, 30.0], "elements": "Si O O Si Si O O O O Si O O O Si O Si O Si O O O O Si O Si Si Si Si O O Si O O O Si Si Si Si O O O O Si O O O Si O O O O O O O O Si O O O O O O O O O Si O Si O Si O Si O O O Hf O O Hf O Hf Hf Hf O O Hf Hf O Hf O O O Hf O Hf O O O O O Hf Hf O O Hf O Hf O O O O O O Hf Hf O O Hf O O O O O Hf O Hf O O O Hf O Hf O O O Hf Hf O O Hf O O O O Sm O O O Sm O O O O O Sm Dy Dy O Sm Dy O O O Dy", "tags": "01111010111010101101110001110011001101001000010100111111110111100010000121221121212121122221121111212221221111211112212212112222221221121211212111111111111111111111", "positions_angstrom": [[6.169, 8.598, 8.81], [10.265, 0.351, 12.094], [9.892, 3.152, 9.98], [9.14, 10.208, 11.139], [0.776, 5.094, 15.674], [3.147, 6.063, 7.051], [3.641, 7.112, 11.252], [7.966, 6.501, 6.308], [5.61, 8.11, 10.198], [6.414, 10.25, 12.974], [5.227, 2.349, 16.108], [3.481, 0.656, 8.471], [8.354, 5.418, 13.01], [1.668, 5.991, 7.741], [5.291, 9.143, 12.542], [1.436, 3.488, 6.442], [9.385, 2.835, 12.756], [0.129, 1.797, 12.866], [7.749, 8.847, 9.002], [6.017, 6.664, 12.384], [5.112, 1.081, 10.474], [1.148, 6.96, 11.86], [9.06, 3.06, 6.788], [9.16, 4.525, 7.432], [2.323, 1.757, 8.659], [2.605, 3.231, 11.338], [7.626, 6.801, 12.669], [2.262, 6.378, 10.831], [2.502, 4.258, 5.429], [5.231, 5.897, 5.651], [8.735, 7.81, 9.778], [6.499, 3.259, 11.128], [0.892, 1.212, 9.18], [1.892, 6.64, 9.221], [5.056, 7.758, 11.662], [5.433, 3.916, 15.606], [6.396, 6.218, 6.795], [1.346, 7.291, 13.46], [6.425, 4.864, 7.732], [9.197, 1.808, 7.821], [9.762, 5.464, 16.195], [5.918, 7.503, 7.651], [6.14, 3.351, 7.155], [2.119, 2.193, 7.106], [5.834, 2.175, 8.225], [2.804, 2.804, 9.776], [3.899, 4.96, 6.078], [0.266, 8.34, 13.926], [10.445, 3.09, 5.847], [4.702, 3.563, 6.406], [2.857, 7.887, 13.661], [6.947, 10.224, 14.508], [2.324, 4.811, 11.207], [1.465, 2.413, 12.176], [4.824, 7.576, 15.437], [5.405, 2.216, 11.604], [4.016, 2.923, 12.059], [8.776, 0.75, 10.008], [7.493, 2.953, 6.273], [2.486, 2.044, 16.451], [8.165, 6.913, 11.035], [9.751, 8.836, 10.524], [6.788, 3.765, 14.802], [9.209, 6.753, 8.639], [0.376, 6.528, 6.821], [5.028, 0.92, 8.889], [7.838, 9.964, 12.111], [9.854, 1.72, 9.304], [5.696, 10.062, 8.389], [9.309, 6.097, 7.191], [1.32, 4.409, 7.802], [3.392, 8.391, 15.11], [7.339, 9.804, 22.516], [5.619, 8.486, 20.647], [2.085, 2.069, 24.282], [5.589, 3.44, 22.807], [5.511, 0.715, 20.362], [2.213, 5.939, 20.446], [3.841, 6.024, 23.909], [2.12, 8.472, 20.709], [2.088, 3.439, 22.809], [5.562, 9.776, 18.93], [9.088, 8.691, 22.809], [5.48, 5.946, 20.465], [5.591, 4.879, 24.333], [7.401, 1.808, 20.183], [0.474, 7.121, 20.223], [7.337, 7.279, 22.325], [0.341, 6.026, 23.909], [0.336, 7.278, 22.325], [9.088, 7.32, 24.282], [5.644, 4.913, 16.934], [3.722, 6.005, 16.479], [5.59, 10.129, 24.332], [2.012, 4.494, 19.001], [9.185, 0.604, 20.308], [0.137, 5.528, 19.176], [9.078, 3.141, 20.542], [2.086, 7.319, 24.284], [3.745, 0.54, 18.469], [2.088, 8.69, 22.811], [7.34, 6.025, 23.908], [3.833, 7.278, 22.326], [7.334, 0.419, 18.641], [0.339, 0.776, 23.907], [0.338, 9.803, 22.519], [0.308, 1.81, 20.143], [7.474, 5.585, 19.047], [2.092, 0.667, 20.449], [0.586, 3.603, 15.114], [0.335, 2.027, 22.323], [3.836, 5.837, 18.505], [7.068, 8.282, 18.442], [5.625, 4.479, 19.025], [7.186, 7.156, 20.172], [9.088, 10.129, 24.333], [3.832, 2.027, 22.323], [3.93, 0.89, 16.439], [0.34, 4.555, 22.52], [2.089, 10.128, 24.333], [2.025, 3.211, 20.663], [5.586, 2.07, 24.278], [5.618, 3.208, 20.692], [3.846, 7.114, 20.204], [2.091, 4.877, 24.334], [3.839, 0.776, 23.907], [9.086, 2.07, 24.278], [3.839, 4.554, 22.519], [5.586, 7.32, 24.281], [9.089, 3.441, 22.807], [4.102, 4.634, 15.05], [7.339, 0.777, 23.906], [3.838, 9.803, 22.519], [3.413, 9.986, 15.152], [0.091, 1.112, 14.352], [5.588, 8.691, 22.808], [3.817, 1.89, 20.208], [7.334, 2.03, 22.322], [0.561, 3.042, 18.494], [2.099, 9.715, 19.057], [9.09, 4.879, 24.333], [9.061, 8.036, 20.503], [7.34, 4.556, 22.517], [0.529, 0.431, 18.37], [7.248, 1.315, 16.532], [2.534, 7.67, 16.273], [3.825, 3.334, 18.813], [8.779, 9.866, 16.388], [6.86, 8.368, 15.988], [7.893, 7.847, 13.857], [3.83, 8.555, 18.767], [7.03, 2.979, 18.53], [5.622, 10.055, 16.887], [1.887, 5.107, 16.895], [9.054, 4.264, 18.193], [9.182, 9.596, 18.638], [0.456, 1.775, 16.451], [5.915, 1.268, 12.827], [8.395, 4.213, 11.075], [8.892, 4.004, 14.606], [0.595, 8.364, 18.687], [1.255, 5.952, 14.382], [8.939, 2.684, 16.484], [9.32, 9.734, 14.209]]}, "notes_on_the_results": {"known_limit": "Where our DFT code holds a lanthanide's 4f shell in the core, it uses pslibrary's PAW files with an added f projector. That projector was set by agreement with VASP, so a repeat in VASP isn't wholly independent. "}, "run_times": ["melt and quench of 2 cells with the learned potential PET-MAD, 64 runs (164 atoms): 3,714 to 6,602 s each on 4 vCPUs (AMD EPYC).", "r²SCAN relaxation in our DFT code, 128 runs (164 atoms): 125 to 1,239 s each on 16 vCPUs (AMD EPYC, Intel Xeon).", "HSE06 single point in our DFT code, 4 runs (164 atoms): 522 to 854 s each on 16 vCPUs (AMD EPYC, Intel Xeon)."]}